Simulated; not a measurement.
{"title": "On fluorinated β-Ga₂O₃(010), with 11.6 F per nm², one Ga atom takes 2 PMe₃", "sort": "ligand addition", "process": "A model of a step in thermal atomic layer etching. Materials and reagents are varied systematically, so this pair needn't be a known or workable etch.", "surface": "fluorinated β-Ga₂O₃(010), with 11.6 F per nm². The reacting atom is one of the top Ga atoms, chosen for its bonds to F. It starts with 3 F and 2 O as neighbours, of which no F is terminal.", "notation": "Each energy is that of its equation's right side less the left, so it's negative where energy is released. What isn't in square brackets is a gas. PMe₃ is trimethylphosphine.", "series": [{"series": "On fluorides and fluorinated surfaces, a metal atom takes 2 PMe₃", "what_changes": "the surface", "here": "fluorinated β-Ga₂O₃(010), with 11.6 F per nm²"}, {"series": "On fluorinated β-Ga₂O₃(010), with 11.6 F per nm², one Ga atom takes 2 of a neutral base", "what_changes": "the ligand", "here": "PMe₃"}, {"series": "On fluorinated β-Ga₂O₃(010), with 11.6 F per nm², one Ga atom takes one PMe₃ after another", "what_changes": "their number", "here": 2}], "method": {"slab": "The slab was cut from the bulk crystal, with 6 planes, of which the lowest 2 are held. Some of the top layer's O were each exchanged for two F, at places that were sought with the learned potential PET-MAD and ranked in r²SCAN+rVV10. Its back has the same ending, which is held too. For this record DFT relaxed all but the 48 held atoms of the slab's 136 (Ga₄₈O₅₆F₃₂), in a periodic cell of 11.59 by 12.21 Å at 104° (1.37 nm²) that is 30 Å high.", "dft": "Plane-wave PAW DFT in our DFT code, with a cutoff of 570 eV (around which the plane waves fade out), the Γ point alone, Gaussian smearing of 0.02 eV and a dipole correction. Each gas is one molecule in a box, at the same cutoff. Structures were converged on r²SCAN+rVV10's own forces, to 0.03 eV/Å unless a doubt says otherwise, by our optimiser, in which a learned potential only chooses the next point. Each energy is then a single point with a search for lower electronic states, magnetic ones included. The values in HSE06-D3(BJ), rev-vdW-DF2, RPBE and ωB97M-V are such single points on r²SCAN+rVV10's structures, and not those methods' own minima or saddles. RPBE has no dispersion term, so can put a state that dispersion binds, as it does a large adsorbed molecule, far too high.", "search": "Each changed surface was searched with the potential PET-MAD-S 1.6, learned from r²SCAN without spin, with D3(BJ) added, in 144 to 624 relaxations from random starts, short hot dynamics, ligands placed anew and hops of anions. Only forms in which every ligand is whole and bonded to the reacting atom, and no other metal atom has moved by over 1.6 Å, were counted. Those counts include a deeper search, from new starts and with more moves of anions, for the surface without its Ga atom and 3 F. The vacancy was also searched without the limit on moves. Molecules' shapes and spins were searched with the learned potential OrbMol-v2. DFT relaxed the lowest one or few of each, and its own lowest is given. A lower form may exist."}, "known_errors": ["This sort of step hasn't been checked against measurements on surfaces.", "A search with twice the effort and another seed led DFT to a form of one of the changed surfaces over 0.1 eV lower in 11 of 46 repeated cases (by up to 1.33 eV). Those repeats were made without any deeper search. On halides, slabs with 1.5 to 2.1 times the atoms changed 12 cases' energies by 0.076 eV on average (2.1% of their mean size), and by at most 0.22. VASP, on the same structures and where it found the same total moments, changed 26 cases' energies by 0.035 eV on average (1.3% of their mean size), and by at most 0.18. A finer k-mesh changed 24 cases' energies by 0.007 eV on average (0.2% of their mean size), and by at most 0.08.", "With two or more ligands on the atom, one search alone can miss a far lower form. ", "Molecules and crystals passed our check of the changes between like cases, against measured or tabulated enthalpies, which include the vibrations that these energies lack. r²SCAN+rVV10's mean errors, with their shares of the enthalpies' mean size, were 0.17 eV (5%) for 19 sublimations of halides, 0.10 eV (9%) for 13 gaseous dimers and adducts, 0.31 eV (33%) for 9 gas reactions that each exchange two to four F for Cl (half of it from InF₃ alone) and 0.33 eV (35%) for 4 reactions that form gaseous acetylacetonates. In the first two groups its values mostly lie above the enthalpies. On r²SCAN+rVV10's structures the four shares were 4, 8, 50 and 52% in HSE06-D3(BJ); 11, 10, 39 and 46% in rev-vdW-DF2; 43, 42, 41 and 53% in RPBE; 4, 5, 35 and 24% in ωB97M-V.", "Energies are electronic ones, extrapolated to no smearing, with no zero-point, thermal or entropy terms and no spin–orbit coupling. They hold for this slab and coverage, and the slab's size wasn't varied for this case.", "These are differences between minima. No barrier was calculated, nor any decomposition of the ligands, and each gas is the one written molecule, though some would condense or form larger ones."], "values": [{"quantity": "energy for the atom to leave as its plain halide", "definition": "[the starting surface] → [the surface without its Ga atom and 3 F] + GaF₃", "eV": {"r²SCAN+rVV10": 4.97, "HSE06-D3(BJ)": 4.35, "rev-vdW-DF2": 3.98, "RPBE": 2.21, "ωB97M-V": 4.9}, "agreement": "The 4 methods with dispersion agree on the sign, and span 0.99 eV, or 20% of r²SCAN+rVV10's value. RPBE, without dispersion, has the same sign as r²SCAN+rVV10."}, {"quantity": "energy of the whole removal from this site", "definition": "[the starting surface] + 2 PMe₃ → [the surface without its Ga atom and 3 F] + GaF₃(PMe₃)₂", "eV": {"r²SCAN+rVV10": 2.33, "HSE06-D3(BJ)": 1.85, "rev-vdW-DF2": 1.66, "RPBE": 0.47, "ωB97M-V": 2.52}, "agreement": "The 4 methods with dispersion agree on the sign, and span 0.86 eV, or 37% of r²SCAN+rVV10's value. RPBE, without dispersion, has the same sign as r²SCAN+rVV10."}, {"quantity": "energy of the vacancy's healing", "definition": "[the surface without its Ga atom and 3 F] → [the surface without its Ga atom and 3 F, with its other metal atoms free to change sites]", "eV": {"r²SCAN+rVV10": -1.22, "HSE06-D3(BJ)": -1.05, "rev-vdW-DF2": -0.94, "RPBE": -0.64, "ωB97M-V": -1.12}, "agreement": "The 4 methods with dispersion agree on the sign, and span 0.28 eV, or 23% of r²SCAN+rVV10's value. RPBE, without dispersion, has the same sign as r²SCAN+rVV10."}], "notes": ["In 144 relaxations, from the site as it was prepared, the potential found no minimum for the Ga atom with 2 PMe₃ on it, or for a state on the way to it. Most often a ligand was no longer bonded to the reacting atom. So the values that need it aren't given.", "The energies of leaving and removal are to the vacancy at the atom's own site. Adding the energy of healing gives them once its neighbours have moved."], "states": {"about": "All of these are r²SCAN+rVV10's, unless a key names another method. An atom's number is its place in the cell, and a bonded neighbour is any atom within about 1.3 times the sum of the covalent radii. A slab's gap and edges are those of the whole thin slab at its k-points, surface states and underside included, so they aren't the material's own. Where a molecule has no bound empty level, its LUMO is a state of its box. The dipole is the whole cell's, and is positive where its positive end is on top. Numbers differ from state to state. Positions are those of the reacting atom, its ligands and their bonded neighbours, or of the atoms around a vacancy, with the vacuum along +z.", "each": [{"state": "the starting surface", "formula": "Ga₄₈O₅₆F₃₂", "bonded_neighbours_Å": {"Ga125": "O102 1.85, O116 1.87, F109 1.93, F131 1.94, F129 1.98"}, "bonds_that_tie_it_to_the_surface_Å": {"Ga125": [1.85, 1.87, 1.93, 1.94, 1.98]}, "bader_charges_e": {"Ga125": 2.11}, "gap_eV": {"r²SCAN+rVV10": 3.34, "HSE06-D3(BJ)": 4.58}, "band_edges_from_the_vacuum_eV": {"r²SCAN+rVV10": {"highest_filled": -8.92, "lowest_empty": -5.59}, "HSE06-D3(BJ)": {"highest_filled": -9.83, "lowest_empty": -5.24}}, "dipole_e_Å": 0.0, "positions_Å": "O102 4.33 -0.01 13.62; F109 5.69 2.14 14.81; O116 2.88 2.11 14.84; Ga125 4.26 0.91 15.23; F129 5.79 0.00 16.08; F131 2.89 0.00 16.27"}, {"state": "the surface with 1 PMe₃ on its Ga atom", "formula": "Ga₄₈PC₃H₉O₅₆F₃₂", "bonded_neighbours_Å": {"Ga125": "O116 1.87, O102 1.91, F109 2.01, F131 2.14, P137 2.35"}, "bonds_that_tie_it_to_the_surface_Å": {"Ga125": [1.87, 1.91, 2.01, 2.14]}, "ligands'_bonds_to_metal_atoms_Å": ["PMe₃: P137–Ga125 2.35"], "rise_from_its_starting_place_Å": 0.19, "bader_charges_e": {"Ga125": 1.8, "P137": 1.88, "sum over the ligands": 0.53}, "gap_eV": {"r²SCAN+rVV10": 3.41, "HSE06-D3(BJ)": 4.46}, "dipole_e_Å": 0.99}, {"state": "PMe₃", "formula": "PC₃H₉", "bader_charges_e": {"P1": 1.6}}, {"state": "the surface without its Ga atom and 3 F", "formula": "Ga₄₇O₅₆F₂₉", "other_starts_relaxed_by_dft_lie_higher_by_eV": [0.31], "bonded_neighbours_Å": {"Ga125": "F129 1.74, O103 1.90, O102 1.94, O115 1.96, O113 2.07", "O115": "Ga117 1.78, Ga99 1.89, Ga125 1.96", "O102": "Ga81 1.84, Ga98 1.87, Ga125 1.94", "Ga117": "F131 1.72, F110 1.94, O115 1.78, O90 1.88", "F129": "Ga125 1.74", "F127": "Ga124 1.72", "Ga97": "O112 1.91, O101 1.92, O85 1.93, O105 2.07, O73 2.13, F110 1.94", "Ga124": "F127 1.72, F109 1.87, O114 1.83, O101 1.87"}, "gap_eV": {"r²SCAN+rVV10": 3.19, "HSE06-D3(BJ)": 4.46}, "dipole_e_Å": -0.48, "positions_Å": "Ga97 4.27 13.74 13.60; O102 1.35 11.76 13.66; O115 -0.17 13.72 14.86; Ga117 1.11 14.94 15.05; Ga124 4.48 10.82 15.21; Ga125 -0.06 11.77 14.98; F127 4.19 11.77 16.62; F129 -0.16 11.69 16.72"}, {"state": "GaF₃(PMe₃)₂", "formula": "GaP₂C₆H₁₈F₃", "bonded_neighbours_Å": {"Ga1": "F4 1.82, F2 1.82, F3 1.82, P18 2.43, P5 2.43"}, "bader_charges_e": {"Ga1": 1.85, "F2": -0.78, "F3": -0.78, "F4": -0.78, "P5": 1.78, "P18": 1.78}, "homo_lumo_gap_eV": {"r²SCAN+rVV10": 5.82, "HSE06-D3(BJ)": 6.13}, "positions_Å": "Ga1 9.04 11.03 8.85; F2 8.88 10.65 7.08; F3 7.56 11.47 9.82; F4 10.67 10.96 9.66; P5 9.37 13.38 8.32; C6 9.60 14.42 9.79; C7 10.82 13.70 7.28; C8 7.97 14.10 7.43; H9 10.47 14.07 10.34; H10 8.72 14.32 10.43; H11 9.73 15.47 9.52; H12 10.94 14.76 7.06; H13 11.71 13.34 7.80; H14 10.72 13.14 6.35; H15 7.83 13.55 6.50; H16 8.14 15.16 7.20; H17 7.08 13.99 8.03; P18 8.68 8.69 9.39; C19 8.72 8.34 11.17; C20 7.08 8.05 8.82; C21 9.91 7.57 8.66; H22 7.95 8.94 11.66; H23 8.56 7.28 11.38; H24 9.69 8.65 11.56; H25 7.02 8.18 7.74; H26 6.29 8.65 9.28; H27 6.94 7.00 9.08; H28 9.73 6.53 8.91; H29 9.89 7.70 7.57; H30 10.90 7.87 9.01"}, {"state": "GaF₃", "formula": "GaF₃", "bonded_neighbours_Å": {"Ga1": "F4 1.72, F2 1.72, F3 1.72"}, "bader_charges_e": {"Ga1": 2.07, "F4": -0.69}}, {"state": "the surface without its Ga atom and 3 F, with its other metal atoms free to change sites", "formula": "Ga₄₇O₅₆F₂₉", "other_starts_relaxed_by_dft_lie_higher_by_eV": [0.27, 0.5], "bonded_neighbours_Å": {"Ga124": "O112 1.88, O114 1.89, O102 1.91, O103 1.95, F127 1.94", "O114": "Ga116 1.81, Ga124 1.89, Ga99 1.94", "O102": "Ga81 1.82, Ga98 1.89, Ga124 1.91", "Ga116": "F130 1.72, F126 1.92, O114 1.81, O90 1.85", "F127": "Ga125 1.87, Ga124 1.94", "Ga97": "O85 1.89, O111 1.89, O101 1.93, O105 2.02, O73 2.20, F126 1.94", "Ga98": "O86 1.87, O112 1.88, O102 1.89, O107 1.96, O74 1.98", "Ga125": "F128 1.86, F127 1.87, F110 1.90, F109 1.90, O103 2.02, O104 2.03"}, "gap_eV": {"r²SCAN+rVV10": 3.37, "HSE06-D3(BJ)": 4.61}, "dipole_e_Å": -0.31}]}, "run_times": ["r²SCAN+rVV10 relaxation in our DFT code, with the learned potential PET-MAD choosing the steps, 8 runs (132 to 149 atoms): 33 to 250 s each on 16 vCPUs (AMD EPYC).", "r²SCAN+rVV10 single point in our DFT code, with a search for lower electronic states, 8 runs (132 to 149 atoms): 56 to 339 s each on 16 vCPUs (AMD EPYC, Intel Xeon).", "search for low forms with the learned potential PET-MAD and D3(BJ), 4 runs (132 to 149 atoms): 1,396 to 3,575 s each on 16 vCPUs (AMD EPYC, Intel Xeon).", "search for low forms with the learned potential PET-MAD and D3(BJ), 3 runs (132 to 136 atoms): 1,759 to 1,982 s each on 32 vCPUs (AMD EPYC, Intel Xeon).", "rev-vdW-DF2 single point in our DFT code, with a search for lower electronic states, 4 runs (132 to 149 atoms): 44 to 114 s each on 16 vCPUs (AMD EPYC, Intel Xeon).", "RPBE single point in our DFT code, with a search for lower electronic states, 4 runs (132 to 149 atoms): 32 to 69 s each on 16 vCPUs (AMD EPYC, Intel Xeon).", "HSE06-D3(BJ) single point in our DFT code, with a search for lower electronic states, 3 runs (132 to 136 atoms): 14 to 20 s each on one H200.", "ωB97M-V single point in our DFT code, with a search for lower electronic states, 3 runs (132 to 136 atoms): 28 to 46 s each on one H200.", "HSE06-D3(BJ) single point in our DFT code, with a search for lower electronic states (149 atoms): 527 s on 16 vCPUs (AMD EPYC).", "ωB97M-V single point in our DFT code, with a search for lower electronic states (149 atoms): 1,175 s on 16 vCPUs (Intel Xeon).", "search for a molecule's low forms with the learned potential OrbMol-v2, 3 runs (4 to 30 atoms): 16 to 65 s each on 8 vCPUs (AMD EPYC, Intel Xeon).", "r²SCAN+rVV10 relaxation of a molecule in our DFT code, with the learned potential OrbMol-v2 choosing the steps, 3 runs (4 to 30 atoms): 16 to 55 s each on 16 vCPUs (AMD EPYC).", "r²SCAN+rVV10 single point of a molecule in our DFT code, with a search for lower electronic states, 2 runs (4 to 13 atoms): 29 to 38 s each on 8 vCPUs (AMD EPYC).", "rev-vdW-DF2 single point of a molecule in our DFT code, with a search for lower electronic states, 2 runs (4 to 13 atoms): 20 to 22 s each on 8 vCPUs (AMD EPYC).", "RPBE single point of a molecule in our DFT code, with a search for lower electronic states, 2 runs (4 to 13 atoms): 10 to 13 s each on 8 vCPUs (AMD EPYC).", "HSE06-D3(BJ) single point of a molecule in our DFT code, with a search for lower electronic states, 2 runs (4 to 13 atoms): 23 to 32 s each on 8 vCPUs (AMD EPYC).", "ωB97M-V single point of a molecule in our DFT code, with a search for lower electronic states, 2 runs (4 to 13 atoms): 61 to 83 s each on 8 vCPUs (AMD EPYC).", "r²SCAN+rVV10 single point of a molecule in our DFT code, with a search for lower electronic states (30 atoms): 58 s on 16 vCPUs (AMD EPYC).", "rev-vdW-DF2 single point of a molecule in our DFT code, with a search for lower electronic states (30 atoms): 36 s on 16 vCPUs (AMD EPYC).", "RPBE single point of a molecule in our DFT code, with a search for lower electronic states (30 atoms): 63 s on 16 vCPUs (Intel Xeon).", "HSE06-D3(BJ) single point of a molecule in our DFT code, with a search for lower electronic states (30 atoms): 116 s on 16 vCPUs (AMD EPYC).", "ωB97M-V single point of a molecule in our DFT code, with a search for lower electronic states (30 atoms): 186 s on 16 vCPUs (AMD EPYC)."]}